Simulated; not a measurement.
{"material": "Al(111) on ZrO₂(100) (polar orthorhombic hafnia structure)", "family": "metal films on ceramics with which they would react", "design": {"metal": "Al(111)", "substrate": "o-ZrO2(100)"}, "interface": "Al(111) on ZrO₂(100) (polar orthorhombic hafnia structure)", "metal_structure": "fcc", "model": "A clean film on a clean face, at 0 K. It is strained to a common cell with at least six of its atoms to a layer, and never to a smaller one or a multiple of that, even where the two lattices match, so it usually meets the face at many different sites. The work of adhesion is the work to part them, or twice the metal's surface energy if that is less. The contact angle follows from it by the Young–Dupré equation.", "method": "r²SCAN+rVV10 with PAW at 450 eV, in the DFT code. The learned potential PET-MAD searched for the face's reconstruction and the film's placing, and DFT relaxed the lowest that it found, with the ceramic's lower half held and the film's outer layers rigid. There is no dipole correction. Each material's crystal and surface energy, and an insulator's band edges, were calculated once beforehand, and aren't among this design's timed runs.", "check_against_measurements": {"summary": "This method failed its check. On 45 pairs that would react, changes in the work of adhesion were 1.3 J/m² from those of liquid drops, mostly read at second hand, where 0.45 was allowed and predicting none gives 0.94. Under half of the large changes had the right sign. The drops' works were divided by 0.78, for temperature. A real drop lies on the products of its reaction, while this film lies on the unreacted crystal. The angle was not scored, and the height and any barrier are unchecked.", "properties": {}}, "known_limit": "The work to part is the strained film's, while the metal's surface energy is the unstrained one. The contact angle, the cap on the work of adhesion and any interface energy therefore mix the two, and may be biased where the strain changes the film's area by over 5%, as it does in this cell. The size of that bias wasn't calculated.", "work_of_adhesion_J_per_m2": 1.39, "work_to_part_J_per_m2": 1.39, "work_to_part_before_sides_relax_J_per_m2": 2.46, "work_to_part_by_PET_MAD_J_per_m2": 1.11, "given_back_as_sides_relax_J_per_m2": {"film": 0.07, "ceramic": 1.0}, "contact_angle_degrees": 69, "metal_surface_energy_J_per_m2": 1.03, "ceramic_surface_energy_mean_of_both_faces_J_per_m2": 1.82, "first_layer_above_highest_ceramic_atom_angstrom": 1.76, "first_layer_to_nearest_ceramic_atom": {"Al–O": {"least_angstrom": 1.8, "mean_angstrom": 2.42, "film_atoms": 14, "film_atoms_near_the_least": 8, "near_means_within_angstrom": 0.35}, "Al–Zr": {"least_angstrom": 2.89, "mean_angstrom": 3.18, "film_atoms": 14, "film_atoms_near_the_least": 10, "near_means_within_angstrom": 0.35}}, "in_the_top_angstrom_of_a_cell_of_the_bare_face": "2 O and 1 Zr", "area_angstrom2": 102.9, "film_principal_strains": [0.0359, 0.0299], "angle_as_laid_between_film_shortest_in_plane_bond_and_face_shortest_repeat_degrees": 0.0, "k_mesh": [5, 2, 1], "electron_barrier_with_HSE06_edges_eV": 1.06, "ceramic_HSE06_gap_on_its_mesh_eV": 5.52, "barrier_range_over_the_middle_atoms_eV": 0.47, "barrier_definition": "The bulk's HSE06 conduction edge, lined up on the electrostatic potential at the slab's middle atoms, less the slab's r²SCAN+rVV10 Fermi level. The range is the span of those atoms' line-ups. That span is between single sites of a thin, relaxed slab, and isn't the mean's error. In 173 test designs the innermost atoms alone moved the mean by at most about 0.25 eV.", "bulk_HSE06_and_r2SCAN_edges_seconds_on_16_CPUs": 137, "crystals": ["ZrO₂ is indexed in Pca21, with a = 5.271 Å, b = 5.061 Å, c = 5.084 Å, as DFT relaxed it. It started from the Materials Project's entry mp-556605, which PET-MAD relaxed first."], "structure_relaxed_by_PET_MAD": {"cell_angstrom": [[5.061, 0.0, 0.0], [0.0, 20.337, 0.0], [0.0, 0.0, 29.684]], "elements": ["O", "O", "O", "O", "O", "O", "O", "O", "Zr", "Zr", "Zr", "Zr", "Zr", "Zr", "Zr", "Zr", "O", "O", "O", "O", "O", "O", "O", "O", "O", "O", "O", "O", "O", "O", "O", "O", "Zr", "Zr", "Zr", "Zr", "Zr", "Zr", "Zr", "Zr", "O", "O", "O", "O", "O", "O", "O", "O", "O", "O", "O", "O", "O", "O", "O", "O", "Zr", "Zr", "Zr", "Zr", "Zr", "Zr", "Zr", "Zr", "O", "O", "O", "O", "O", "O", "O", "O", "O", "O", "O", "O", "O", "O", "O", "O", "Zr", "Zr", "Zr", "Zr", "Zr", "Zr", "Zr", "Zr", "O", "O", "O", "O", "O", "O", "O", "O", "Al", "Al", "Al", "Al", "Al", "Al", "Al", "Al", "Al", "Al", "Al", "Al", "Al", "Al", "Al", "Al", "Al", "Al", "Al", "Al", "Al", "Al", "Al", "Al", "Al", "Al", "Al", "Al", "Al", "Al", "Al", "Al", "Al", "Al", "Al", "Al", "Al", "Al", "Al", "Al", "Al", "Al", "Al", "Al", "Al", "Al", "Al", "Al", "Al", "Al", "Al", "Al", "Al", "Al", "Al", "Al"], "positions_angstrom": [[0.03, 1.287, 5.5], [0.03, 6.371, 5.5], [0.03, 11.456, 5.5], [0.03, 16.54, 5.5], [2.5, 4.002, 5.714], [2.5, 9.087, 5.714], [2.5, 14.171, 5.714], [2.5, 19.255, 5.714], [1.214, 2.564, 6.45], [1.214, 7.648, 6.45], [1.214, 12.732, 6.45], [1.214, 17.817, 6.45], [3.838, 5.182, 6.616], [3.838, 10.267, 6.616], [3.838, 15.351, 6.616], [3.838, 0.098, 6.616], [2.753, 1.661, 7.29], [2.753, 6.746, 7.29], [2.753, 11.83, 7.29], [2.753, 16.914, 7.29], [0.113, 3.856, 7.591], [0.113, 8.94, 7.591], [0.113, 14.025, 7.591], [0.113, 19.109, 7.591], [0.116, 1.322, 8.09], [0.116, 6.406, 8.09], [0.116, 11.491, 8.09], [0.116, 16.575, 8.09], [2.794, 4.3, 8.458], [2.794, 9.384, 8.458], [2.794, 14.468, 8.458], [2.794, 19.553, 8.458], [3.843, 2.582, 9.055], [3.843, 7.666, 9.055], [3.843, 12.75, 9.055], [3.843, 17.835, 9.055], [1.164, 5.119, 9.337], [1.164, 10.203, 9.337], [1.164, 15.288, 9.337], [1.164, 0.035, 9.337], [2.177, 1.831, 9.902], [2.177, 6.916, 9.902], [2.177, 12.0, 9.902], [2.177, 17.084, 9.902], [4.868, 3.814, 10.425], [4.868, 8.898, 10.425], [4.868, 13.982, 10.425], [4.868, 19.066, 10.425], [4.868, 1.271, 10.615], [4.868, 6.356, 10.615], [4.868, 11.44, 10.615], [4.868, 16.524, 10.615], [2.2, 4.369, 11.171], [2.177, 9.412, 11.098], [2.192, 14.497, 11.171], [2.194, 19.607, 11.18], [1.179, 2.571, 11.66], [1.232, 7.602, 11.663], [1.106, 12.728, 11.639], [1.162, 17.82, 11.665], [3.886, 5.121, 11.986], [3.875, 10.11, 11.908], [3.86, 15.29, 11.98], [3.881, 0.036, 11.977], [2.868, 1.832, 12.575], [2.897, 6.878, 12.605], [2.552, 11.763, 12.777], [2.832, 17.046, 12.569], [0.164, 3.847, 12.988], [0.208, 8.929, 12.947], [0.071, 13.983, 13.044], [0.119, 19.063, 13.0], [0.186, 1.262, 13.409], [0.215, 6.4, 13.4], [-0.024, 11.459, 13.171], [0.14, 16.462, 13.469], [2.879, 4.39, 13.889], [2.86, 9.308, 13.656], [2.77, 14.392, 13.8], [2.841, 19.577, 13.88], [3.894, 2.627, 14.282], [4.009, 7.769, 14.35], [3.748, 12.713, 14.331], [3.809, 17.812, 14.308], [1.265, 5.212, 14.715], [1.318, 10.388, 14.271], [1.12, 15.065, 14.708], [1.182, -0.023, 14.709], [2.376, 1.717, 15.304], [2.318, 7.061, 15.271], [2.757, 11.285, 15.48], [2.419, 16.662, 15.288], [0.104, 3.714, 15.53], [0.076, 9.308, 15.469], [0.442, 12.868, 15.377], [0.201, 18.67, 15.51], [7.496, 1.989, 17.141], [4.999, 0.814, 17.439], [7.585, 4.834, 17.563], [5.039, 3.615, 17.353], [7.465, 7.574, 17.086], [4.943, 6.484, 17.333], [7.795, 11.022, 17.302], [5.152, 9.399, 17.296], [7.813, 13.952, 17.424], [5.318, 12.622, 17.213], [7.625, 16.756, 17.147], [5.114, 15.472, 17.451], [7.655, 19.564, 17.52], [5.099, 18.273, 17.304], [4.196, 2.216, 19.65], [6.772, 0.764, 19.646], [4.255, 5.1, 19.66], [6.729, 3.598, 19.705], [4.223, 8.02, 19.584], [6.759, 6.566, 19.615], [4.324, 10.934, 19.574], [6.829, 9.467, 19.552], [4.344, 13.843, 19.643], [6.851, 12.392, 19.592], [4.254, 16.779, 19.664], [6.84, 15.33, 19.634], [4.28, 19.635, 19.661], [6.779, 18.164, 19.647], [5.956, 2.211, 21.881], [3.425, 0.758, 21.881], [5.956, 5.116, 21.881], [3.425, 3.664, 21.881], [5.956, 8.022, 21.881], [3.425, 6.569, 21.881], [5.956, 10.927, 21.881], [3.425, 9.474, 21.881], [5.956, 13.832, 21.881], [3.425, 12.38, 21.881], [5.956, 16.738, 21.881], [3.425, 15.285, 21.881], [5.956, 19.643, 21.881], [3.425, 18.19, 21.881], [7.643, 2.211, 24.184], [5.112, 0.758, 24.184], [7.643, 5.116, 24.184], [5.112, 3.664, 24.184], [7.643, 8.022, 24.184], [5.112, 6.569, 24.184], [7.643, 10.927, 24.184], [5.112, 9.474, 24.184], [7.643, 13.832, 24.184], [5.112, 12.38, 24.184], [7.643, 16.738, 24.184], [5.112, 15.285, 24.184], [7.643, 19.643, 24.184], [5.112, 18.19, 24.184]]}, "structure_relaxed_by_DFT": {"cell_angstrom": [[5.061, 0.0, 0.0], [0.0, 20.337, 0.0], [0.0, 0.0, 29.684]], "elements": ["O", "O", "O", "O", "O", "O", "O", "O", "Zr", "Zr", "Zr", "Zr", "Zr", "Zr", "Zr", "Zr", "O", "O", "O", "O", "O", "O", "O", "O", "O", "O", "O", "O", "O", "O", "O", "O", "Zr", "Zr", "Zr", "Zr", "Zr", "Zr", "Zr", "Zr", "O", "O", "O", "O", "O", "O", "O", "O", "O", "O", "O", "O", "O", "O", "O", "O", "Zr", "Zr", "Zr", "Zr", "Zr", "Zr", "Zr", "Zr", "O", "O", "O", "O", "O", "O", "O", "O", "O", "O", "O", "O", "O", "O", "O", "O", "Zr", "Zr", "Zr", "Zr", "Zr", "Zr", "Zr", "Zr", "O", "O", "O", "O", "O", "O", "O", "O", "Al", "Al", "Al", "Al", "Al", "Al", "Al", "Al", "Al", "Al", "Al", "Al", "Al", "Al", "Al", "Al", "Al", "Al", "Al", "Al", "Al", "Al", "Al", "Al", "Al", "Al", "Al", "Al", "Al", "Al", "Al", "Al", "Al", "Al", "Al", "Al", "Al", "Al", "Al", "Al", "Al", "Al", "Al", "Al", "Al", "Al", "Al", "Al", "Al", "Al", "Al", "Al", "Al", "Al", "Al", "Al"], "positions_angstrom": [[0.03, 1.287, 5.5], [0.03, 6.371, 5.5], [0.03, 11.456, 5.5], [0.03, 16.54, 5.5], [2.5, 4.002, 5.714], [2.5, 9.087, 5.714], [2.5, 14.171, 5.714], [2.5, 19.255, 5.714], [1.214, 2.564, 6.45], [1.214, 7.648, 6.45], [1.214, 12.732, 6.45], [1.214, 17.817, 6.45], [3.838, 5.182, 6.616], [3.838, 10.267, 6.616], [3.838, 15.351, 6.616], [3.838, 0.098, 6.616], [2.753, 1.661, 7.29], [2.753, 6.746, 7.29], [2.753, 11.83, 7.29], [2.753, 16.914, 7.29], [0.113, 3.856, 7.591], [0.113, 8.94, 7.591], [0.113, 14.025, 7.591], [0.113, 19.109, 7.591], [0.116, 1.322, 8.09], [0.116, 6.406, 8.09], [0.116, 11.491, 8.09], [0.116, 16.575, 8.09], [2.794, 4.3, 8.458], [2.794, 9.384, 8.458], [2.794, 14.468, 8.458], [2.794, 19.553, 8.458], [3.843, 2.582, 9.055], [3.843, 7.666, 9.055], [3.843, 12.75, 9.055], [3.843, 17.835, 9.055], [1.164, 5.119, 9.337], [1.164, 10.203, 9.337], [1.164, 15.288, 9.337], [1.164, 0.035, 9.337], [2.177, 1.831, 9.902], [2.177, 6.916, 9.902], [2.177, 12.0, 9.902], [2.177, 17.084, 9.902], [4.868, 3.814, 10.425], [4.868, 8.898, 10.425], [4.868, 13.982, 10.425], [4.868, 19.066, 10.425], [4.868, 1.271, 10.615], [4.868, 6.356, 10.615], [4.868, 11.44, 10.615], [4.868, 16.524, 10.615], [2.201, 4.368, 11.135], [2.166, 9.425, 11.057], [2.196, 14.516, 11.137], [2.198, 19.619, 11.141], [1.17, 2.576, 11.698], [1.211, 7.626, 11.696], [1.105, 12.731, 11.676], [1.152, 17.819, 11.686], [3.872, 5.119, 12.008], [3.841, 10.133, 11.941], [3.862, 15.278, 12.028], [3.864, 0.059, 11.997], [2.866, 1.853, 12.57], [2.863, 6.86, 12.592], [2.546, 11.798, 12.812], [2.818, 17.034, 12.575], [0.177, 3.87, 12.963], [0.181, 8.957, 12.92], [0.157, 14.002, 13.093], [0.153, 19.12, 12.973], [0.183, 1.301, 13.401], [0.2, 6.427, 13.392], [-0.039, 11.481, 13.109], [0.158, 16.554, 13.364], [2.908, 4.4, 13.871], [2.815, 9.3, 13.623], [2.845, 14.391, 13.751], [2.879, 19.607, 13.829], [3.927, 2.659, 14.332], [3.99, 7.8, 14.348], [3.794, 12.693, 14.412], [3.868, 17.896, 14.32], [1.302, 5.262, 14.708], [1.258, 10.445, 14.322], [1.248, 15.259, 14.578], [1.222, 0.021, 14.693], [2.399, 1.697, 15.292], [2.372, 7.031, 15.326], [2.832, 11.166, 15.46], [2.492, 16.727, 15.261], [0.187, 3.72, 15.502], [0.117, 9.197, 15.443], [0.406, 12.153, 15.455], [0.296, 18.657, 15.493], [7.568, 1.953, 17.118], [5.054, 0.731, 17.38], [7.646, 4.805, 17.481], [5.1, 3.502, 17.287], [7.549, 7.65, 17.109], [5.033, 6.391, 17.328], [7.808, 10.755, 17.235], [5.142, 9.214, 17.258], [7.763, 13.834, 17.254], [5.297, 12.318, 17.239], [7.704, 16.669, 17.114], [5.119, 15.222, 17.207], [7.724, 19.501, 17.426], [5.171, 18.091, 17.229], [4.224, 2.096, 19.555], [6.826, 0.636, 19.556], [4.314, 4.956, 19.562], [6.782, 3.46, 19.571], [4.232, 7.908, 19.52], [6.814, 6.468, 19.527], [4.35, 10.802, 19.464], [6.842, 9.344, 19.497], [4.358, 13.682, 19.49], [6.88, 12.231, 19.459], [4.296, 16.613, 19.513], [6.859, 15.189, 19.496], [4.342, 19.466, 19.542], [6.827, 18.005, 19.508], [5.986, 2.079, 21.778], [3.456, 0.626, 21.778], [5.986, 4.984, 21.778], [3.456, 3.531, 21.778], [5.986, 7.889, 21.778], [3.456, 6.437, 21.778], [5.986, 10.795, 21.778], [3.456, 9.342, 21.778], [5.986, 13.7, 21.778], [3.456, 12.247, 21.778], [5.986, 16.605, 21.778], [3.456, 15.153, 21.778], [5.986, 19.511, 21.778], [3.456, 18.058, 21.778], [7.674, 2.079, 24.081], [5.143, 0.626, 24.081], [7.674, 4.984, 24.081], [5.143, 3.531, 24.081], [7.674, 7.889, 24.081], [5.143, 6.437, 24.081], [7.674, 10.794, 24.081], [5.143, 9.342, 24.081], [7.674, 13.7, 24.081], [5.143, 12.247, 24.081], [7.674, 16.605, 24.081], [5.143, 15.152, 24.081], [7.674, 19.51, 24.081], [5.143, 18.058, 24.081]]}, "notes_on_the_results": {"warnings": ["By PET-MAD's energies of known phases, these two would react, by 0.25 eV an atom. This is their contact before any new phase has grown."]}, "run_times": ["search of a film's placings with PET-MAD (152 atoms): 161 s on 16 vCPUs (AMD EPYC).", "r²SCAN+rVV10 relaxation of a slab, 5 runs (56 to 152 atoms): 28 to 1,885 s each on 16 vCPUs (AMD EPYC, Intel Xeon).", "r²SCAN+rVV10 levels of a slab (152 atoms): 150 s on 16 vCPUs (Intel Xeon)."]}